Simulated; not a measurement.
{"material": "amorphous La₉₅Sc₅ oxynitride with 19% N", "nominal_atomic_percent": {"La": 40.09, "N": 10.98, "O": 46.82, "Sc": 2.11}, "how_its_cells_were_made": "The learned potential PET-MAD-S 1.6 cooled 6 melts of about 100 atoms (starting temperature 3800 to 3900 K) at 83 to 750 K/ps, with its pressure corrected to DFT's, to 45% of their starting temperature, and then to 300 K in a few ps. VASP, in r²SCAN+rVV10 without spin, then relaxed each glass's atoms and volume at 0 K. Springs kept the hot anions from pairing. So fast a quench leaves more disorder than a real glass has, and the composition may really crystallise or unmix.", "cell": "Number 6 of 6. One cell's values scatter about the glass's.", "atoms_in_the_cell": {"La": 40, "N": 11, "O": 48, "Sc": 3}, "structure": {"method": "A learned potential's quench, last relaxed in r²SCAN+rVV10 by our DFT code.", "cubic_cell_side_angstrom": 12.337, "positions_angstrom": {"La": [[0.95, 8.68, 4.89], [4.26, 5.94, 4.51], [2.66, 2.66, 6.62], [7.74, 7.82, 8.46], [1.56, 4.81, 10.0], [12.23, 11.51, 6.66], [4.59, 1.97, 11.39], [4.06, 2.13, 2.66], [9.09, 11.63, 8.01], [6.61, 11.71, 2.3], [7.59, 5.23, 5.88], [7.01, 7.32, 2.18], [1.21, 8.52, 8.62], [6.5, 9.49, 5.37], [1.02, 5.93, 2.28], [4.72, 5.94, 8.47], [0.79, 2.37, 0.39], [11.27, 7.39, 11.42], [8.24, 10.18, 11.72], [10.22, 5.78, 3.07], [11.61, 11.28, 11.14], [5.6, 11.68, 8.94], [7.42, 3.5, 2.54], [0.62, 12.24, 3.34], [2.11, 0.18, 9.15], [7.29, 5.35, 11.08], [5.19, 8.6, 11.28], [3.79, 9.26, 2.74], [10.6, 9.52, 2.08], [6.33, 1.01, 5.59], [10.86, 2.47, 5.34], [4.0, 5.12, 0.47], [8.37, 1.29, 11.43], [10.17, 5.26, 8.64], [11.37, 2.06, 9.33], [10.11, 8.39, 5.62], [2.85, 11.56, 0.23], [10.23, 3.94, 0.1], [3.44, 11.6, 5.67], [7.0, 2.92, 8.62]], "N": [[3.11, 7.25, 9.92], [11.92, 12.15, 8.85], [2.07, 10.46, 3.95], [11.82, 4.18, 1.91], [10.12, 0.44, 6.16], [8.89, 3.31, 10.32], [3.89, 11.83, 10.58], [9.26, 11.77, 10.37], [11.15, 10.34, 4.33], [0.6, 9.09, 10.74], [8.86, 11.46, 1.42]], "O": [[3.87, 0.96, 7.67], [3.27, 9.12, 0.39], [1.27, 0.46, 11.38], [12.27, 6.43, 9.28], [7.29, 0.67, 7.73], [9.35, 6.59, 6.87], [6.41, 5.38, 3.67], [6.09, 7.17, 6.76], [6.16, 7.02, 9.92], [3.92, 1.53, 4.89], [5.39, 10.88, 6.71], [10.76, 3.37, 7.48], [8.5, 5.4, 1.2], [6.75, 9.75, 9.83], [5.49, 3.38, 0.86], [7.55, 5.19, 8.35], [5.75, 6.64, 0.29], [12.01, 3.92, 10.83], [1.66, 6.17, 0.02], [10.26, 9.32, 12.02], [3.51, 4.92, 6.59], [5.03, 10.83, 3.92], [4.74, 0.45, 1.04], [8.87, 2.29, 1.22], [2.08, 10.65, 7.42], [11.49, 7.34, 1.41], [6.36, 1.26, 10.27], [7.68, 11.46, 4.51], [8.47, 9.53, 6.91], [6.35, 9.46, 1.0], [2.57, 7.4, 3.7], [1.47, 2.68, 8.72], [2.07, 1.13, 1.89], [9.14, 4.1, 4.36], [5.3, 4.15, 10.07], [11.83, 11.57, 1.37], [2.68, 3.44, 11.76], [5.41, 7.97, 3.78], [11.98, 8.99, 6.91], [9.17, 6.74, 10.34], [6.35, 1.59, 3.3], [11.86, 6.94, 4.25], [10.94, 1.49, 12.02], [10.67, 0.95, 3.42], [8.96, 7.94, 3.43], [0.85, 1.19, 5.59], [3.28, 4.65, 2.66], [6.63, 3.19, 6.29]], "Sc": [[10.21, 0.64, 1.5], [2.1, 7.96, 11.59], [9.67, 11.82, 4.44]]}}, "density": {"method": "The volume that VASP's r²SCAN+rVV10 gave after the learned potential's quench.", "known_error": "It was 4% from the measured density (root mean square) in 45 oxide glasses and dense films.", "g_per_cm3": 5.85}, "thermal_conductivity": {"method": "Calculated by the harmonic theory of Allen and Feldman, in r²SCAN+rVV10 without spin, by our plane-wave PAW DFT code. That relaxed the cell's atoms again at its volume, to 0.003 eV/Å, and found its force constants by perturbation theory, at 500 eV and Γ. They were interpolated to 4×4×4 wavevectors, with the long-ranged forces of the Born charges. A mode's diffusivity sums its couplings to the others by the heat flux, and we gave that sum's delta function a Gaussian's standard deviation of 0.75 meV, which is four spacings of the lower half of the modes. The modes have Bose–Einstein statistics, and the structure is frozen at every temperature. Anharmonicity, the long free paths of sound waves, any electrons' heat and a film's interfaces are left out.", "known_error": "It usually reads low, and it failed its check on films. For about 55 bulk oxide glasses at room temperature, it gave a median 0.8 of the measured value, and 0.65 to 1.1 for eight in ten. About a quarter of those were measured as diffusivities, which we multiplied by our own heat capacities. For 19 oxide and nitride films the median was 0.8 too, but that range was 0.5 to 1.6, and it predicted the changes between one laboratory's films no better than assuming none. In–Zn and In–Ga–Zn oxides read 0.45 to 0.75, and no oxide of Hf or Zr could be checked. Other temperatures are nearly unchecked, and the cold values can be much lower still, as Si₃N₄'s was at 100 K.", "at_300_k_w_per_m_k": 0.681, "along_x_y_and_z_at_300_k_w_per_m_k": [0.67, 0.656, 0.718], "by_temperature_w_per_m_k": {"100 K": 0.409, "150 K": 0.529, "200 K": 0.603, "250 K": 0.65, "300 K": 0.681, "400 K": 0.716, "500 K": 0.735, "600 K": 0.745}}, "dielectric_response": {"method": "Perturbation theory in r²SCAN+rVV10 by our DFT code, on a shifted 2×2×2 mesh, with the ions' part from the harmonic modes at Γ. One soft mode can dominate that part in a cell.", "known_error": "These weren't themselves checked against measurements. In 356 oxide cells both constants were a median 2% above those of a method in VASP, whose static constant erred by about 25% against measured oxides. That one was 1.6 to 1.8 times too high for five of nine films with much La or Zr, and only 0.4 to 0.6 of the four highest measured constants, those of Nb₂O₅, SrTa₂O₆, LaLuO₃ and a bismuth borate.", "electronic_dielectric_constant": 4.78, "static_dielectric_constant": 25.5, "mean_born_charges_e": {"La": 3.96, "N": -3.36, "O": -2.71, "Sc": 2.95}}, "notes_on_the_results": {"remarks": ["2 of the 6 melts showed Bragg peaks at first, and ended amorphous only when cooled again, faster."]}, "run_times": ["r²SCAN+rVV10 relaxation, perturbation theory with a field and Allen–Feldman sums in our DFT code (102 atoms): 918 s on 16 vCPUs (AMD EPYC)."]}